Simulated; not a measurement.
{"series": "Mo in place of Al at the grain boundaries of RhAl (CsCl type)", "what_changes": "the boundary", "about": "These values are gathered from the members' own records, and the series may have further members that aren't given here. A pair of members is compared in the methods that have both. The methods disagree on it if two put it in opposite orders, each by more than any stated margin, and it's otherwise too close to tell if one is within that margin. Signs are counted likewise. A percentage is null where the mean size is within the margin. Agreement between methods doesn't show that they're right.", "quantities": [{"quantity": "segregation energy, in eV: the guest's lowest form at the boundary less its lowest in the bulk, so negative where it's bound", "methods_and_checks": ["r²SCAN relaxations, from a learned potential's search, with the other methods as single points on those structures, scaled to their own lattices. They're at 0 K, with one guest in a small periodic cell. A guest is kept to its named sort of site, in the bulk too, though it may prefer another. In our tests on 6 cases in conducting compounds, twice the area moved the lowest segregation energy by 0.03 eV on average (3% of the mean size, and at most 0.05 eV), and the change in the work of separation by 0.02 eV on average (2% of the mean size, and at most 0.03 eV). Harder searches on other potentials found a form over 0.05 eV lower, in the bulk or at the boundary, in 1 of 20 random cases, and on the faces in 1 of 20. The wider cells were of NiAl, RuAl and TiN, the searches were in those, ZrN and TaN, and neither had a silicide or an antisite. Too few measurements could be compared to pass or fail our segregation energies in conducting compounds. Against the only one, a loosely measured free energy in NiAl, r²SCAN bound the guest too strongly, by 438% of the measured size."], "members": [{"member": "Σ3 (112)[1-10] symmetric tilt boundary", "r²SCAN": -0.64, "PBEsol": -0.66, "RPBE": -0.59}, {"member": "Σ5 (310)[001] symmetric tilt boundary", "r²SCAN": -1.3, "PBEsol": -1.4, "RPBE": -1.19}, {"member": "Σ3 (111)[1-10] symmetric tilt boundary", "r²SCAN": -0.27, "PBEsol": -0.33, "RPBE": -0.28}], "agreement": {"margin": 0.05, "all methods": {"on_each_member's_sign": {"agree": 3, "disagree": 0}, "on_each_pair's_order": {"agree": 3, "disagree": 0}}, "PBEsol against r²SCAN": {"on_each_member's_sign": {"agree": 3, "disagree": 0}, "on_each_pair's_order": {"agree": 3, "disagree": 0}, "mean_difference": -0.06, "mean_absolute_difference_as_percent_of_the_mean_size": 8.1, "mean_absolute_difference_in_changes_between_members_as_percent_of_their_mean_size": 7.8}, "RPBE against r²SCAN": {"on_each_member's_sign": {"agree": 3, "disagree": 0}, "on_each_pair's_order": {"agree": 3, "disagree": 0}, "mean_difference": 0.05, "mean_absolute_difference_as_percent_of_the_mean_size": 7.7, "mean_absolute_difference_in_changes_between_members_as_percent_of_their_mean_size": 11.7}}}, {"quantity": "change in the ideal work of separation, in eV for each guest, when the boundary is parted into two free faces, with the guest in its lowest form on or just under either face", "methods_and_checks": ["r²SCAN relaxations, from a learned potential's search, with the other methods as single points on those structures, scaled to their own lattices. They're at 0 K, with one guest in a small periodic cell. A guest is kept to its named sort of site, in the bulk too, though it may prefer another. In our tests on 6 cases in conducting compounds, twice the area moved the lowest segregation energy by 0.03 eV on average (3% of the mean size, and at most 0.05 eV), and the change in the work of separation by 0.02 eV on average (2% of the mean size, and at most 0.03 eV). Harder searches on other potentials found a form over 0.05 eV lower, in the bulk or at the boundary, in 1 of 20 random cases, and on the faces in 1 of 20. The wider cells were of NiAl, RuAl and TiN, the searches were in those, ZrN and TaN, and neither had a silicide or an antisite. Too few measurements could be compared to pass or fail our changes to cohesion in conducting compounds. r²SCAN had the right sign for 0 of 2 guests that mechanical tests find to strengthen NiAl's boundaries, or for 2 of 2 with the guest left where the cut finds it. No other compound was checked."], "members": [{"member": "Σ3 (112)[1-10] symmetric tilt boundary", "r²SCAN": -0.54, "PBEsol": -0.65, "RPBE": -0.49}, {"member": "Σ5 (310)[001] symmetric tilt boundary", "r²SCAN": 0.42, "PBEsol": 0.35, "RPBE": 0.35}, {"member": "Σ3 (111)[1-10] symmetric tilt boundary", "note": "So its faces are metastable, and the value of a guest that disturbs them is unsure by up to about 0.3 eV. ", "r²SCAN": -1.44, "PBEsol": -1.46, "RPBE": -1.3}], "agreement": {"margin": 0.05, "all methods": {"on_each_member's_sign": {"agree": 3, "disagree": 0}, "on_each_pair's_order": {"agree": 3, "disagree": 0}}, "PBEsol against r²SCAN": {"on_each_member's_sign": {"agree": 3, "disagree": 0}, "on_each_pair's_order": {"agree": 3, "disagree": 0}, "mean_difference": -0.0667, "mean_absolute_difference_as_percent_of_the_mean_size": 8.3, "mean_absolute_difference_in_changes_between_members_as_percent_of_their_mean_size": 4.8}, "RPBE against r²SCAN": {"on_each_member's_sign": {"agree": 3, "disagree": 0}, "on_each_pair's_order": {"agree": 3, "disagree": 0}, "mean_difference": 0.04, "mean_absolute_difference_as_percent_of_the_mean_size": 10.8, "mean_absolute_difference_in_changes_between_members_as_percent_of_their_mean_size": 11.3}}}]}